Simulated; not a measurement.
{"material": "amorphous Bi₄₀Al₃₄Hf₂₆ oxide", "family": "optical oxide films and glasses", "design": {"base": "Hf", "second": "Bi", "second_percent": 40, "third": "Al", "third_percent": 34, "fourth": null, "fourth_percent": 0}, "nominal_atomic_percent": {"Al": 12.93, "Bi": 15.21, "Hf": 9.89, "O": 61.98}, "method": "One cell of this glass, which learned potentials quenched from the melt and DFT then relaxed. One cell's values scatter about the glass's. Springs kept the hot anions from pairing. So fast a quench leaves more disorder than a real glass has, and the composition may really crystallise or unmix. VASP then calculated the cells in r²SCAN+rVV10 at one k-point, without spin. A cell counts as relaxed if no force is over 0.15 eV/Å. A learned potential proposes how the ions follow a strain or a field, and directions in which it slides are pinned. That can leave one cell's modulus a fifth too high. The moduli are Voigt's averages, an upper bound. Neighbours are counted within 1.32 times the cation's usual distance to its three nearest anions, and their means are over the cations. The mean bond length averages each kind of bond's median. The formation energy is from the elements' crystals and molecules, whose runs had their own cutoff and k-meshes, with no correction. The electrons' responses are plain r²SCAN's. ε∞ and the Born charges are from our DFT code, by perturbation theory on a 3×3×3 mesh, and the ions' part of κ from its r²SCAN+rVV10 forces at one k-point. For the charges and the ions' part, our DFT code first relaxed each cell's atoms and volume again, in r²SCAN+rVV10. ε∞, the other values and any relaxed structure shown are of the cells as VASP had relaxed them. The spectrum is VASP's, of independent electrons on a 2×2×2 mesh, with the empty bands raised by HSE06's shift. Tauc's line is fitted where α is 30,000 to 200,000 per cm, and no gap is given where it ends well below the cells' lowest transitions. The index is at 633 nm, from our DFT code's ε∞, with that spectrum's dispersion.", "check_against_measurements": {"summary": "Against measurements on dense films and bulk glasses of oxides and oxynitrides, this method's mean error, and its root-mean-square error in a change, were: density 1% low and 5% (45 cases); Young's modulus 18% low and 21% (29 cases); index 1% high and 3% (34 cases); dielectric constant κ 3% low and 37% (76 cases); Tauc gap 13% low and 23% (31 cases, and 1 with no value). Over amorphous materials of all sorts, they were 1% high and 2% for 50 bond lengths, and 1% high and 13% for 53 coordination numbers. No formation energy or thermal conductivity was compared. Those cases had ε∞, the Born charges and the forces from VASP, so the index and κ with our DFT code's haven't been compared with measurements.", "properties": {"density": {"bar": "met", "least_change_taken_as_resolved": "12%"}, "Young's modulus": {"bar": "missed, with an error in a change of 21% (23% among films), against a bar of 11% and 64% for predicting no change", "least_change_taken_as_resolved": "26%"}, "refractive index": {"bar": "missed, with an error in a change of 4.1% among films, against a bar of 3.5% and 19% for predicting no change", "least_change_taken_as_resolved": "7%"}, "dielectric constant κ": {"bar": "missed, with an error in a change of 37% (45% among films), against a bar of 15% and 90% for predicting no change", "least_change_taken_as_resolved": "57%"}, "Tauc gap": {"bar": "missed, with an error in a change of 23%, against a bar of 9% and 39% for predicting no change", "least_change_taken_as_resolved": "26%"}, "mean bond length": {"bar": "missed, with an error in a change of 2.7% among films, against a bar of 2% and 22% for predicting no change", "least_change_taken_as_resolved": "4%"}, "mean coordination number": {"bar": "missed, with an error in a change of 13% (15% among films), against a bar of 10% and 69% for predicting no change", "least_change_taken_as_resolved": "17%"}}}, "atoms_in_the_cell": {"Al": 13, "Bi": 15, "Hf": 10, "O": 62}, "density_g_per_cm3": 7.495, "youngs_modulus_gpa": 91.526, "mean_coordination": 5.263, "mean_bond_length_angstrom": 2.105, "formation_energy_ev_per_atom": -2.648, "static_dielectric_constant": 21.648, "refractive_index": 2.151, "tauc_gap_ev": 3.625, "bulk_modulus_gpa": 66.172, "shear_modulus_gpa": 36.049, "electronic_dielectric_constant": 4.41, "hse06_gap_between_levels_at_gamma_ev": 3.811, "failures": [], "structure_from_the_learned_potential": {"cubic_cell_side_angstrom": 11.257, "positions_angstrom": {"Al": [[8.003, 4.044, 0.254], [7.883, 6.116, 2.152], [1.227, 9.906, 9.502], [5.045, 0.32, 3.218], [10.889, 7.467, 7.692], [8.065, 3.25, 4.922], [2.754, 1.892, 4.79], [1.646, 3.537, 2.596], [4.604, 9.847, 5.266], [5.552, 3.588, 9.755], [3.058, 7.002, 9.851], [4.987, 6.046, 7.786], [9.843, 2.248, 2.255]], "Bi": [[3.749, 10.095, 0.844], [6.451, 7.564, 10.425], [8.183, 4.943, 7.976], [4.925, 3.223, 1.754], [10.412, 7.651, 4.399], [11.016, 3.676, 5.254], [10.36, 6.382, 0.203], [1.137, 1.04, 0.278], [7.779, 1.023, 0.258], [8.452, 11.006, 3.935], [5.15, 11.021, 8.907], [5.412, 5.529, 4.593], [5.873, 1.841, 6.388], [7.391, 8.347, 6.633], [9.389, 9.93, 9.5]], "Hf": [[8.873, 1.553, 7.748], [1.856, 10.042, 3.665], [2.383, 4.576, 11.227], [0.227, 4.251, 8.94], [3.018, 3.179, 7.951], [0.268, 11.124, 6.337], [2.826, 8.782, 7.312], [2.177, 5.852, 6.111], [6.483, 8.452, 3.0], [2.999, 6.735, 2.444]], "O": [[5.699, 8.519, 4.906], [4.829, 0.542, 1.379], [8.862, 0.894, 9.738], [7.123, 6.518, 3.69], [0.262, 4.679, 10.963], [1.807, 3.0, 9.645], [4.666, 9.752, 7.214], [4.382, 5.018, 2.675], [4.395, 4.128, 11.005], [0.004, 9.744, 4.823], [4.66, 2.426, 8.804], [2.35, 5.481, 9.271], [4.74, 7.818, 2.242], [7.748, 8.085, 8.798], [8.956, 4.386, 5.924], [2.925, 6.613, 0.287], [10.643, 5.972, 8.512], [9.62, 7.685, 6.435], [2.981, 6.322, 4.418], [1.837, 10.99, 1.846], [3.713, 7.072, 6.897], [7.965, 1.647, 5.741], [5.804, 9.653, 10.471], [9.051, 2.716, 0.749], [3.923, 10.209, 3.428], [2.819, 9.492, 5.453], [0.263, 2.534, 2.303], [2.01, 3.418, 4.308], [4.668, 7.195, 9.185], [0.319, 5.774, 5.145], [11.227, 10.705, 10.466], [3.951, 4.686, 6.986], [8.722, 5.358, 10.62], [7.367, 2.972, 7.87], [2.405, 8.559, 9.377], [1.204, 7.53, 6.872], [6.66, 10.59, 2.826], [2.708, 2.911, 1.294], [1.244, 4.121, 7.099], [11.064, 8.7, 8.934], [6.858, 2.924, 10.73], [5.557, 0.082, 5.034], [1.683, 8.24, 2.821], [1.511, 0.591, 4.787], [9.902, 3.192, 8.538], [2.532, 11.004, 10.427], [9.639, 5.926, 2.106], [3.1, 1.877, 6.516], [1.694, 5.168, 1.929], [6.493, 6.416, 6.786], [6.381, 3.581, 4.679], [6.01, 5.035, 8.906], [6.884, 0.322, 7.841], [1.493, 10.472, 7.784], [9.312, 0.532, 2.089], [4.132, 1.8, 3.685], [7.543, 7.706, 1.396], [7.071, 4.715, 1.533], [9.738, 10.769, 7.55], [9.151, 2.979, 3.634], [8.462, 8.869, 3.991], [10.629, 1.611, 6.511]]}}, "structure_relaxed_by_dft": {"cubic_cell_side_angstrom": 11.153, "positions_angstrom": {"Al": [[8.014, 3.948, 0.264], [7.868, 6.045, 2.147], [1.19, 9.82, 9.383], [5.023, 0.378, 3.218], [10.768, 7.359, 7.573], [7.91, 3.236, 4.909], [2.704, 1.937, 4.811], [1.707, 3.671, 2.684], [4.54, 9.722, 5.17], [5.715, 3.42, 9.48], [3.029, 6.914, 9.68], [4.933, 5.972, 7.689], [9.823, 2.221, 2.285]], "Bi": [[3.761, 10.043, 0.879], [6.364, 7.437, 10.351], [8.115, 4.974, 7.941], [4.965, 3.258, 1.657], [10.347, 7.521, 4.29], [10.853, 3.52, 5.162], [10.337, 6.351, 0.248], [1.091, 1.053, 0.21], [7.704, 0.922, 0.387], [8.469, 10.954, 3.994], [5.032, 10.859, 8.827], [5.337, 5.569, 4.546], [5.685, 1.83, 6.315], [7.314, 8.296, 6.527], [9.231, 9.744, 9.447]], "Hf": [[8.67, 1.513, 7.749], [1.783, 10.031, 3.607], [2.42, 4.511, 11.131], [0.18, 4.158, 8.873], [2.984, 3.14, 7.958], [0.193, 11.028, 6.289], [2.769, 8.633, 7.184], [2.143, 5.664, 5.915], [6.51, 8.445, 2.908], [3.027, 6.778, 2.327]], "O": [[5.611, 8.385, 4.753], [4.883, 0.624, 1.379], [8.687, 0.792, 9.69], [7.091, 6.501, 3.646], [0.298, 4.624, 10.884], [1.753, 2.904, 9.623], [4.634, 9.557, 7.081], [4.403, 5.13, 2.522], [4.405, 3.979, 10.793], [11.109, 9.697, 4.741], [4.612, 2.26, 8.737], [2.389, 5.345, 9.135], [4.76, 7.933, 2.011], [7.688, 7.926, 8.699], [8.865, 4.315, 5.9], [2.949, 6.555, 0.213], [10.524, 5.894, 8.454], [9.484, 7.543, 6.334], [2.939, 6.36, 4.288], [1.848, 10.981, 1.817], [3.634, 6.905, 6.754], [7.821, 1.684, 5.794], [5.858, 9.593, 10.426], [9.082, 2.642, 0.753], [3.881, 10.16, 3.345], [2.754, 9.421, 5.352], [0.268, 2.72, 2.592], [2.126, 3.589, 4.421], [4.612, 7.211, 9.003], [0.272, 5.645, 5.009], [11.088, 10.584, 10.384], [3.985, 4.546, 6.911], [8.664, 5.325, 10.558], [7.121, 2.977, 8.029], [2.347, 8.463, 9.248], [1.16, 7.377, 6.714], [6.678, 10.571, 2.802], [2.693, 2.952, 1.37], [1.191, 4.01, 7.062], [10.944, 8.594, 8.813], [6.817, 2.821, 10.734], [5.533, 0.043, 4.998], [1.656, 8.254, 2.694], [1.414, 0.686, 4.741], [9.692, 3.158, 8.557], [2.461, 10.962, 10.264], [9.626, 5.881, 2.187], [3.017, 1.81, 6.534], [1.684, 5.24, 1.899], [6.435, 6.331, 6.674], [6.244, 3.583, 4.663], [5.96, 5.069, 8.9], [6.754, 0.297, 7.765], [1.454, 10.353, 7.667], [9.396, 0.472, 2.139], [4.091, 1.808, 3.75], [7.585, 7.624, 1.341], [7.086, 4.619, 1.556], [9.555, 10.632, 7.475], [8.932, 2.815, 3.617], [8.393, 8.81, 3.959], [10.451, 1.614, 6.53]]}}, "run_times": ["r²SCAN response to a field in our DFT code, 8 runs (100 atoms): 31 to 49 s each on one H100.", "r²SCAN+rVV10 relaxation in our DFT code, 4 runs (100 atoms): 122 to 184 s each on 8 vCPUs (Intel Xeon).", "r²SCAN+rVV10 force constants in our DFT code, along moves proposed by the learned potential PET-MAD-S 1.6, 4 runs (100 atoms): 171 to 378 s each on 8 vCPUs (AMD EPYC, Intel Xeon)."]}